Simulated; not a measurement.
{"formula": "V6Ga7", "space_group": "Cm", "property": "orbital make-up of the electronic states", "method": {"name": "r²SCAN, with Löwdin's projections of the states", "program": "our DFT code", "known_error": "In our tests on 61 crystals, our DFT code and VASP agreed within 0.05 eV on a centre and 1 point on a share nine times in ten, but another choice of orbitals often changes a share by 10 to 60% of itself, and typically moves a centre by 0.1 eV, or by 0.3 for an early metal's d and 0.7 for a metal's p."}, "notes": ["Our DFT code projects the states on free atoms' orbitals, made orthogonal by Löwdin's method, and our own script averages over energy, so counts and shares are approximate.", "A shell's centre is the mean energy of the middle 80% of its filled states, over all its element's atoms, and its marks are the means around their 10% and 90% points. Its count includes its share of the bonds, so a formally empty shell has one too.", "Energies are from the Fermi level, and states are counted down to −17 eV. A shell may have gaps between its marks, so its centre is a mean and needn't be a level. Weight in a distant band can pull a mark far out, and the centre too.", "Densities of states are of both spins, and are converged to about 5%, except beside narrow peaks and in dips. Those at the Fermi level are averaged over about 0.1 eV, so beside a steep edge they take in its tail.", "The rest of the states lies in shells that aren't named, such as most elements' outer s, or in no orbital, as between the atoms. Most metals' empty p shells aren't projected on, so their neighbours' counts and shares take in part of that weight.", "The remaining notes are on the crystal's structure and ground state.", "r²SCAN can give a metal moments that are too large, or that the real one lacks, and can choose the wrong order."], "values": {"filled_shells": {"V 3d": {"electrons_per_atom": 4.0, "centre_eV": -1.71, "lower_mark_eV": -3.9, "upper_mark_eV": -0.4}, "Ga 4s": {"electrons_per_atom": 1.1, "centre_eV": -6.69, "lower_mark_eV": -10.2, "upper_mark_eV": -2.5}, "Ga 4p": {"electrons_per_atom": 2.2, "centre_eV": -3.84, "lower_mark_eV": -8.6, "upper_mark_eV": -1.0}}, "states_at_the_fermi_level_per_eV_per_atom": 0.49, "mean_states_per_eV_per_atom_in_ranges_from_the_fermi_level": {"−1.5 to 0 eV": 0.74, "−0.3 to 0 eV": 0.55, "0 to 0.3 eV": 0.55, "0 to 1.5 eV": 0.82}, "shares_at_the_fermi_level_percent": {"V 3d": 79, "Ga 4p": 15, "Ga 4s": 3, "the rest": 3}, "states_at_the_fermi_level_per_eV_per_atom_of_its_element": {"V 3d": 0.84, "Ga 4s": 0.028, "Ga 4p": 0.14}}, "structure": {"cell": {"a": 9.154, "b": 12.812, "c": 7.819, "beta": 124.35}, "sites": [["V", "2a", 0, 0, 0], ["V", "2a", 0.0088, 0, 0.6618], ["V", "2a", 0.3268, 0, 0.6857], ["V", "2a", 0.4458, 0, 0.4361], ["V", "2a", 0.6479, 0, 0.3084], ["V", "2a", 0.66, 0, 0.8582], ["V", "4b", 0.2541, 0.3934, 0.6447], ["V", "4b", 0.3355, 0.3292, 0.0099], ["V", "4b", 0.4857, 0.1702, 0.647], ["Ga", "2a", 0.303, 0, 0.0274], ["Ga", "2a", 0.9226, 0, 0.2695], ["Ga", "4b", 0.0388, 0.3646, 0.0057], ["Ga", "4b", 0.0875, 0.1743, 0.9225], ["Ga", "4b", 0.1753, 0.1264, 0.322], ["Ga", "4b", 0.2088, 0.1868, 0.683], ["Ga", "4b", 0.3394, 0.33, 0.3923], ["Ga", "4b", 0.4767, 0.1813, 0.2917]], "relaxed_in": "r²SCAN", "starting_structure": "a calculated one from the Materials Project"}, "ground_state": {"method": "r²SCAN", "program": "our DFT code", "energy_above_hull_meV_per_atom": 93, "magnetic_order": "ferrimagnetic"}, "notes_on_the_results": {"notes": ["Within 1.5 eV of the Fermi level the density of states, per eV and atom and averaged over about 0.1 eV, is highest (1.06) at −1.30 eV. It stays above half of that from −2.98 to −0.08 eV, which reaches beyond those 1.5 eV. Within 1.5 eV of the Fermi level it is lowest (0.49) at the Fermi level."]}, "run_times": {"this_property": ["Our DFT code, r²SCAN single point with density of states (26 atoms, 6×6×6 k-mesh, 10×10×10 k-mesh for the density of states, spin-polarised): 24 min on 16 vCPUs (Intel Xeon)."]}}